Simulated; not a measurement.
{"formula": "Sr3Mg2Cu2Sb4", "space_group": "P-3m1", "property": "Seebeck coefficient against doping and temperature", "of": {"carriers": "holes"}, "method": {"name": "Boltzmann equation at a constant relaxation time, on r²SCAN's bands with spin–orbit coupling and without rVV10", "program": "The DFT code and BoltzTraP2 26.3.1", "known_error": "In our tests on 18 doped crystals with gaps under 1 eV in r²SCAN, it missed 76 measured coefficients by 24 μV/K in the median, and nine in ten by under 100. Our checks add no k-points between the lines that a note describes, so a value can occasionally be off by several times what they show, above all where many bands cross near an edge, as in a supercell."}, "notes": ["The undoped values hang on the gap, and the coefficient above all on the assumption that electrons and holes have the same relaxation time. At 300 K they hold only for a perfect crystal, since a real one's defects can outnumber so few carriers.", "Each mass is that of one parabolic band with as many holes and the same conductivity or Seebeck coefficient. Those are of the holes alone, and count the undoped crystal's own among them.", "While one sign of carrier conducts, the coefficient depends on how the relaxation time changes with energy, and not on its length. The second set of values has scattering in proportion to the density of states, which in doped crystals missed measurements by more, nearly always falling short, and sometimes had the wrong sign.", "Doping only moves the Fermi level in the static crystal's bands, which is crude at 10²¹ per cm³. Phonon drag and polarons are left out, and whether the crystal can be so doped or so heated isn't calculated.", "The remaining notes are on the crystal's structure and ground state.", "With spin–orbit coupling a gap in r²SCAN+rVV10 is usually too narrow, so it needn't be nearer the real one than the gap without."], "caution": "Some of these results are doubtful; see the notes after them.", "structure": {"cell": {"a": 4.58, "c": 16.632}, "sites": [["Sr", "1a", 0, 0, 0], ["Sr", "2c", 0, 0, 0.2612], ["Mg", "2d", "1/3", "2/3", 0.4408], ["Cu", "2d", "1/3", "2/3", 0.8687], ["Sb", "2d", "1/3", "2/3", 0.1305], ["Sb", "2d", "1/3", "2/3", 0.6158]], "relaxed_in": "r²SCAN+rVV10", "starting_structure": "a calculated one from the Alexandria database"}, "values": {"net_doping_per_cm3": [1e+18, 1e+19, 1e+20, 1e+21], "seebeck_coefficient_microvolt_per_K": {"300 K": [313, 136, 47, null], "600 K": [196, 209, 89, null], "900 K": [76, 160, 126, null]}, "seebeck_coefficient_with_scattering_by_density_of_states_microvolt_per_K": {"300 K": [254, 92, 9, null], "600 K": [281, 159, 33, null], "900 K": [204, 175, 57, null]}, "seebeck_coefficient_by_axis_microvolt_per_K": {"a": {"300 K": [314, 137, 47, null], "600 K": [200, 210, 89, null], "900 K": [84, 164, 126, null]}, "c": {"300 K": [265, 82, 44, null], "600 K": [null, 145, 60, null], "900 K": [null, null, 80, null]}}, "conductivity_over_relaxation_time_1e18_per_ohm_m_s": {"300 K": [0.15, 1.4, 8.1, null], "600 K": [0.27, 1.1, 8.2, null], "900 K": [1.1, 1.5, 7.9, null]}, "conductivity_over_relaxation_time_by_axis_1e18_per_ohm_m_s": {"a": {"300 K": [0.22, 2.0, 12, null], "600 K": [0.4, 1.7, 12, null], "900 K": [1.7, 2.3, 12, null]}, "c": {"300 K": [0.012, 0.075, 0.23, null], "600 K": [0.017, 0.051, 0.21, null], "900 K": [0.077, 0.074, 0.19, null]}}, "undoped_seebeck_coefficient_microvolt_per_K": {"300 K": 254, "600 K": 106, "900 K": 61}, "undoped_seebeck_coefficient_with_scattering_by_density_of_states_microvolt_per_K": {"300 K": 581, "600 K": 299, "900 K": 207}, "undoped_seebeck_coefficient_by_axis_microvolt_per_K": {"a": {"300 K": 254, "600 K": 113, "900 K": 69}, "c": {"300 K": 229, "600 K": null, "900 K": null}}, "undoped_conductivity_over_relaxation_time_1e18_per_ohm_m_s": {"300 K": 0.0031, "600 K": 0.22, "900 K": 1.1}, "undoped_conductivity_over_relaxation_time_by_axis_1e18_per_ohm_m_s": {"a": {"300 K": 0.0045, "600 K": 0.32, "900 K": 1.6}, "c": {"300 K": 0.00024, "600 K": 0.016, "900 K": 0.079}}, "undoped_carriers_of_each_sign_per_cm3": {"300 K": 1.4e+16, "600 K": 1.3e+18, "900 K": 8.1e+18}, "fermi_level_below_the_valence_band_top_eV": {"300 K": [-0.03, 0.05, 0.25, null], "600 K": [-0.09, 0.01, 0.23, null], "900 K": [-0.06, -0.02, 0.21, null]}, "conductivity_mass_in_electron_masses": {"300 K": [0.18, 0.21, 0.35, null], "600 K": [0.24, 0.25, 0.35, null], "900 K": [0.29, 0.29, 0.36, null]}, "seebeck_mass_in_electron_masses": {"300 K": [0.24, 0.25, 0.34, null], "600 K": [0.25, 0.25, 0.34, null], "900 K": [0.28, 0.29, 0.35, null]}, "highest_power_factor_over_relaxation_time_1e10_W_per_m_K2_s": {"300 K": 2.5, "600 K": 6.8, "900 K": 13}, "doping_at_that_power_factor_per_cm3": {"300 K": 7e+18, "600 K": 2e+20, "900 K": 2e+20}, "seebeck_coefficient_at_that_power_factor_microvolt_per_K": {"300 K": 157, "600 K": 75, "900 K": 97}, "with_a_coefficient_of_at_least_100_microvolt_per_K": {"highest_power_factor_over_relaxation_time_1e10_W_per_m_K2_s": {"600 K": 5.9, "900 K": 13}, "doping_at_that_power_factor_per_cm3": {"600 K": 7e+19, "900 K": 2e+20}, "seebeck_coefficient_at_that_power_factor_microvolt_per_K": {"600 K": 100, "900 K": 100}}, "gap_of_these_bands_eV": 0.35}, "ground_state": {"method": "r²SCAN+rVV10", "program": "dft", "energy_above_hull_meV_per_atom": 11, "magnetic_order": "none"}, "notes_on_the_results": {"notes": ["The undoped crystal's own electrons and holes change the coefficient by 10 μV/K or more up to 10¹⁸ per cm³ at 600 K and up to 10¹⁹ at 900 K, and the second set's often at heavier doping and lower temperature too. Those values hang on the gap, and on giving electrons and holes the same relaxation time. r²SCAN usually makes a gap too narrow. HSE06 gives these bands a gap of 0.60 eV.", "The bands have a gap of 0.35 eV, against a gap of 0.48 eV without spin–orbit coupling.", "The sums count the calculated bands' states within 1.2 eV of the band edges, with BoltzTraP2's limit on the Fermi function's argument (fd._FD_XMAX) set to 60. For the second set, our script finds the mean squared velocity at each energy in bins of 0.005 meV, on up to eight randomly shifted k-meshes.", "BoltzTraP2 interpolated the bands from 234 k-points that symmetry leaves distinct, and misses further points near the edges by about 1 meV. The crystal's lattice planes lie up to 16.6 Å apart, so each k-point near a band edge was put on a line of 12 across the zone, at right angles to those planes. As a check, the sums were repeated with lines of half as many, and with a Fourier series that is smoother from one line to the next, each time with other random shifts. That changes the given tables of Seebeck coefficients and conductivities by 5% or less, with a coefficient's size taken as at least 86 μV/K and at most 500. Any that it changes by over 5%, or doesn't give, is null, as is an axis's coefficient wherever its conductivity is. So is any mass or power factor that rests on one, or itself changes by over 10%, or whose best doping isn't settled.", "A Seebeck coefficient is also null where the Fermi level would lie over 0.5 eV beyond the gap, which wasn't calculated.", "The values without an axis are for grains of all orientations side by side. It can conduct under 5% as well along c as it does at best, so the coefficient there is of little use, and a few carriers of the other sign can set it.", "The highest power factor is sought among the dopings of 10¹⁷ to 10²¹ per cm³ that give the coefficient the carriers' own sign, and leave the Fermi level within 0.5 eV of the gap. At 600 and 900 K its coefficient is under 100 μV/K in size, so the carriers' own conduction of heat would leave a poor thermoelectric.", "The remaining notes are on the crystal's structure and ground state.", "In r²SCAN+rVV10, a gap as narrow as this crystal's is often half the real one, or less."]}, "run_times": {"this_property": ["r²SCAN single point, 2 runs (11 atoms): 10 s (36 k-points) and 19 s (192 k-points) on 4 vCPUs (AMD EPYC).", "r²SCAN single point with band energies (11 atoms, 98 k-points, bands at 69 k-points): 11 s on 16 vCPUs (AMD EPYC).", "r²SCAN single point with band energies (11 atoms, 98 k-points, bands at 12 k-points): 17 s on 4 vCPUs (AMD EPYC).", "r²SCAN+SOC single point with band energies, 3 runs (11 atoms, 98 k-points): from 16 s (bands at 25 k-points) to 31 s (bands at 56 k-points) on 16 vCPUs, summing to 77 s.", "r²SCAN+SOC single point with band energies (11 atoms, 98 k-points, bands at 119 k-points): 1.9 min on 16 vCPUs (Intel Xeon).", "BoltzTraP2, band interpolation and Boltzmann transport, 3 runs (11 atoms, 10 bands): from 11 s to 14 s (both of those: 234 irreducible k-points) on 4 vCPUs (Intel Xeon), summing to 37 s.", "Together these used 59 vCPU-minutes."]}}